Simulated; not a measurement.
{"formula": "GeSe2", "space_group": "I-42d", "property": "a dopant's or impurity's charge states, levels and formation energy", "of": {"defect": "Ir on Ge's site"}, "series": ["Guests on Ge's site in GeSe2 (I-42d)", "Ir on Ge's site in different crystals"], "results": {"r²SCAN+rVV10": {"method": {"name": "r²SCAN+rVV10 supercell at one k-point, searched from several starting structures in PBEsol, corrected for its size, and set against HSE06's band edges, with the energies of the states that are stable or nearly so from a larger supercell of 96 atoms", "program": "VASP 6.6.1 for the supercells and the alignment of the band edges, and our DFT code for the host's permittivities, gap in HSE06 and competing phases, with our own scripts for the search, the relaxations and the size correction", "known_error": "As it's run here, against 33 measured levels of 4d and 5d metals on a site (21 in Si or Ge), this method was 0.18 eV off on average, or 14% of the gap (35% at worst), and mostly too high, where guessing mid-gap is 26% off. Any that it didn't find in the gap (5) count as at its edge. That passed our mark. The tests of the method as it's run here weren't blind: the calculation, and our rules for which values count, were refined after results on those cases had been seen, though nothing was fitted to them. Formation energies were checked only for 8 interstitial 3d metals in Si, and were 0.43 eV (16%) from measured ones on average, and mostly too low.", "formation_energies": "They are VASP's, all raised by 0.05 eV, which is our DFT code's difference from it on single points at a charge of 0, each with its own elements. That is because VASP's PAW files here are lighter."}, "values": {"host_band_gap_in_HSE06_eV": 2.38, "stable_charges": [1, 0, -1, -2, -3], "transition_levels": [{"charges": "+1/0", "above_valence_band_eV": 0.72, "below_conduction_band_eV": 1.66}, {"charges": "0/-1", "above_valence_band_eV": 1.23, "below_conduction_band_eV": 1.14}, {"charges": "-1/-2", "above_valence_band_eV": 1.83, "below_conduction_band_eV": 0.54}, {"charges": "-2/-3", "above_valence_band_eV": 1.98, "below_conduction_band_eV": 0.4}], "formation_energy_with_fermi_level_at_valence_band_top_eV": {"+2": 1.71, "+1": 1.67, "0": 2.38, "-1": 3.62, "-2": 5.45, "-3": 7.43, "-4": 10.04, "-5": 12.57}, "formation_energy_with_fermi_level_in_mid_gap_eV": 2.38, "growth_for_these_energies": {"favours_the_defect": "most", "chemical_potentials_from_elements_at_0_K_eV": {"Ir": -1.35, "Ge": -0.9}, "in_equilibrium_with": ["elemental Se", "solid GeIr₂Se₅ (structure by analogy)"]}, "unpaired_electrons": {"+1": 0, "0": 1, "-1": 0, "-2": 1, "-3": 0}, "capture_of_a_carrier": {"charge_before": -1, "captures": "hole", "zero_phonon_line_eV": 1.23, "relaxation_energy_eV": 0.25, "mean_phonon_energy_meV": 18, "huang_rhys_factor": 13.4, "classical_barrier_to_nonradiative_capture_eV": 1.0, "emission_peak_if_radiative_eV": 0.99, "emission_width_at_300_K_eV": 0.27}, "further_charges_may_be_stable": true}, "bader_charges": {"method": "Bader's partition of r²SCAN+rVV10's density in our DFT code, on VASP's structures and spins, in units of e. They are usually much smaller than formal charges.", "by_the_cell's_charge": {"+1": {"guest": 0.22, "atom_that_it_replaces": 1.01, "nearest_neighbours": [{"element": "Se", "count": 4, "mean_charge": -0.2, "in_the_perfect_crystal": -0.5}]}, "0": {"guest": 0.21, "atom_that_it_replaces": 1.01, "nearest_neighbours": [{"element": "Se", "count": 4, "mean_charge": -0.27, "in_the_perfect_crystal": -0.5}]}, "−1": {"guest": 0.16, "atom_that_it_replaces": 1.01, "nearest_neighbours": [{"element": "Se", "count": 4, "mean_charge": -0.33, "in_the_perfect_crystal": -0.5}]}, "−2": {"guest": 0.23, "atom_that_it_replaces": 1.01, "nearest_neighbours": [{"element": "Se", "count": 5, "mean_charge": -0.38, "in_the_perfect_crystal": -0.5}]}, "−3": {"guest": 0.2, "atom_that_it_replaces": 1.01, "nearest_neighbours": [{"element": "Se", "count": 5, "mean_charge": -0.43, "in_the_perfect_crystal": -0.5}]}}}, "second_code": {"method": "Our DFT code repeated the stable states in r²SCAN+rVV10 as single points on VASP's structures and spins, with its own PAW files and its own energies of the elements. It then searched each for a lower electronic state, with the spin free and the atoms held. The structures, the band edges, any change in a larger supercell and any hydrogen-like estimate are taken from the first calculation, so those aren't checked.", "levels_above_valence_band": {"(+1/0)": {"VASP_eV": 0.72, "dft_eV": 0.72, "difference_as_percent_of_the_gap": 0.0}, "(0/−1)": {"VASP_eV": 1.23, "dft_eV": 1.23, "difference_as_percent_of_the_gap": -0.1}, "(−1/−2)": {"VASP_eV": 1.83, "dft_eV": 1.81, "difference_as_percent_of_the_gap": -1.1}, "(−2/−3)": {"VASP_eV": 1.98, "dft_eV": 1.96, "difference_as_percent_of_the_gap": -0.5}}, "formation_energy_from_the_elements_in_mid_gap": {"VASP_eV": 1.89, "dft_eV": 1.94, "difference_as_percent": 2.6}, "search_by_charge": {"+1": "It found no state more than 0.05 eV lower.", "0": "It found no state more than 0.05 eV lower.", "−1": "It found no state more than 0.05 eV lower.", "−2": "It found no state more than 0.05 eV lower.", "−3": "It found no state more than 0.05 eV lower."}}, "g0w0": {"method": "Our DFT code ran G₀W₀ from r²SCAN, without spin–orbit coupling, on the host's own cell, with a k-mesh of 4×4×4, and on the defect's closed shells, with the supercell's 48 sites and one k-point. A closed shell's quasiparticle gives the level with the atoms held, and our own code corrects that for the cell's size, taking its charge as a point. VASP's energy of the relaxation that follows is added where an electron leaves, and subtracted where one arrives. A level that takes several electrons at once is the mean of its steps. These levels weren't converged in the cell's size or checked against measurements, and a d or f level can depend strongly on the functional from which G₀W₀ starts.", "host's_gap_eV": 2.69, "levels": {"(+1/0)": {"r²SCAN+rVV10's_level_as_percent_of_HSE06's_gap": 30, "G₀W₀'s_level_above_its_valence_band_eV": 0.79, "as_percent_of_its_gap": 29, "steps": [{"from_charge": 1, "to_charge": 0, "G₀W₀'s_level_with_the_atoms_held_eV": 1.06, "r²SCAN+rVV10's_relaxation_energy_eV": 0.28}]}, "(0/−1)": {"r²SCAN+rVV10's_level_as_percent_of_HSE06's_gap": 52, "G₀W₀'s_level_above_its_valence_band_eV": 1.41, "as_percent_of_its_gap": 52, "steps": [{"from_charge": -1, "to_charge": 0, "G₀W₀'s_level_with_the_atoms_held_eV": 1.25, "r²SCAN+rVV10's_relaxation_energy_eV": 0.24, "change_in_a_larger_supercell_eV": -0.09}]}, "(−1/−2)": {"r²SCAN+rVV10's_level_as_percent_of_HSE06's_gap": 77, "G₀W₀'s_level_above_its_valence_band_eV": 2.01, "as_percent_of_its_gap": 75, "steps": [{"from_charge": -1, "to_charge": -2, "G₀W₀'s_level_with_the_atoms_held_eV": 2.6, "r²SCAN+rVV10's_relaxation_energy_eV": 0.74, "change_in_a_larger_supercell_eV": 0.16}]}, "(−2/−3)": {"r²SCAN+rVV10's_level_as_percent_of_HSE06's_gap": 83, "G₀W₀'s_level_above_its_valence_band_eV": 2.22, "as_percent_of_its_gap": 83, "steps": [{"from_charge": -3, "to_charge": -2, "G₀W₀'s_level_with_the_atoms_held_eV": 2.05, "r²SCAN+rVV10's_relaxation_energy_eV": 0.19, "change_in_a_larger_supercell_eV": -0.02}]}}}}, "HSE06": {"method": {"name": "HSE06 supercell at one k-point, with the atoms relaxed from where r²SCAN+rVV10 left them after a search in PBEsol, and corrected for its size, with r²SCAN+rVV10's changes of energy in a larger supercell of 96 atoms", "program": "Our DFT code, after the semilocal runs in VASP 6.6.1, with our own scripts for the search, the relaxations and the size correction", "known_error": "As it's run here, against 33 measured levels of 4d and 5d metals on a site (21 in Si or Ge), this method was 0.12 eV off on average, or 10% of the gap (32% at worst), and mostly too high, where guessing mid-gap is 26% off. Any that it didn't find in the gap (6) count as at its edge. That passed our mark. The tests of the method as it's run here weren't blind: the calculation, and our rules for which values count, were refined after results on those cases had been seen, though nothing was fitted to them."}, "values": {"host_band_gap_eV": 2.45, "stable_charges": [1, 0, -1, -3], "further_charges_may_be_stable": true, "transition_levels": [{"charges": "+1/0", "above_valence_band_eV": 0.61, "below_conduction_band_eV": 1.83}, {"charges": "0/-1", "above_valence_band_eV": 1.18, "below_conduction_band_eV": 1.26}, {"charges": "-1/-3", "above_valence_band_eV": 1.97, "below_conduction_band_eV": 0.47}], "capture_of_a_carrier": {"charge_before": 0, "captures": "electron", "zero_phonon_line_eV": 1.26, "relaxation_energy_eV": 0.3, "mean_phonon_energy_meV": 20, "huang_rhys_factor": 15.2, "classical_barrier_to_nonradiative_capture_eV": 0.78, "emission_peak_if_radiative_eV": 0.96, "emission_width_at_300_K_eV": 0.3}}}, "DD-RSH-CAM": {"method": {"name": "DD-RSH-CAM supercell at one k-point, with the atoms relaxed from where r²SCAN+rVV10 left them after a search in PBEsol, and corrected for its size, with r²SCAN+rVV10's changes of energy in a larger supercell of 96 atoms", "program": "Our DFT code, after the semilocal runs in VASP 6.6.1, with our own scripts for the search, the relaxations and the size correction", "known_error": "As it's run here, against 31 measured levels of 4d and 5d metals on a site (21 in Si or Ge), this method was 0.17 eV off on average, or 13% of the gap (32% at worst), and mostly too high, where guessing mid-gap is 25% off. Any that it didn't find in the gap (6) count as at its edge. That passed our mark. It gave no value for 2 more. The tests of the method as it's run here weren't blind: the calculation, and our rules for which values count, were refined after results on those cases had been seen, though nothing was fitted to them."}, "values": {"host_band_gap_eV": 2.85, "stable_charges": [1, 0, -1, -3], "transition_levels": [{"charges": "+1/0", "above_valence_band_eV": 0.74, "below_conduction_band_eV": 2.11}, {"charges": "0/-1", "above_valence_band_eV": 1.32, "below_conduction_band_eV": 1.53}, {"charges": "-1/-3", "above_valence_band_eV": 2.24, "below_conduction_band_eV": 0.61}], "capture_of_a_carrier": {"charge_before": 0, "captures": "electron", "zero_phonon_line_eV": 1.53, "relaxation_energy_eV": 0.33, "mean_phonon_energy_meV": 20, "huang_rhys_factor": 16.2, "classical_barrier_to_nonradiative_capture_eV": 1.1, "emission_peak_if_radiative_eV": 1.2, "emission_width_at_300_K_eV": 0.31}, "further_charges_may_be_stable": true}}}, "agreement": "The functionals r²SCAN+rVV10, HSE06 and DD-RSH-CAM agree that this defect can turn positive (a donor level) or negative (an acceptor level), but not on its charges: in r²SCAN+rVV10 it is stable at a charge of +1, 0, −1, −2 and −3; in HSE06 and DD-RSH-CAM at +1, 0, −1 and −3. A level counts here however deep it is, and needn't dope the crystal. Further charges may be stable in each. Of the levels that can be compared, (0/−1) differs most: r²SCAN+rVV10, HSE06 and DD-RSH-CAM put it 52%, 48% and 46% of the way up their gaps, and differ by 6% of the gap. These results aren't independent: the hybrids start from r²SCAN+rVV10's structures and spins, or from each other's, and try no other charge, and r²SCAN+rVV10 takes HSE06's band edges.", "formation_energy_from_the_elements_in_mid_gap": {"about": "The guest comes from its element at 0 K, and any atom that it replaces returns to its own, so no compound limits their chemical potentials. The Fermi level is in the middle of HSE06's gap, and each method has its own lowest charge there. The elements have r²SCAN's structures and magnetic orders in each method, but for weak moments and moves worth under 0.05 eV, and any change that r²SCAN found in a larger supercell is added in each, except as the notes on HSE06 say. Unless it's noted otherwise, the r²SCAN and rev-vdW-DF2 values are VASP's, shifted by our DFT code's difference from it on single points in r²SCAN. The HSE06 value comes from the same code and supercells as its levels, with no dispersion forces. The rev-vdW-DF2 value comes from single points in VASP on r²SCAN's structures and spins, at each charge within 0.5 eV of the lowest in r²SCAN. HSE06's and rev-vdW-DF2's formation energies haven't been checked against measurements. The charge in mid-gap is 0 in r²SCAN+rVV10, −1 in HSE06, 0 in rev-vdW-DF2. HSE06's value rests on elemental Ir, and a hybrid is poorly suited to a metal with partly filled d bands.", "r²SCAN+rVV10": {"program": "VASP, shifted towards our DFT code", "charge": 0, "energy_eV": 1.94}, "HSE06": {"program": "our DFT code", "charge": -1, "energy_eV": 1.8, "by_charge_with_fermi_level_at_valence_band_top_eV": {"+1": 1.23, "0": 1.84, "−1": 3.03, "−3": 6.97}}, "rev-vdW-DF2": {"program": "VASP, shifted towards our DFT code", "charge": 0, "energy_eV": 1.83}, "agreement": {"on_the_sign": "they agree", "spread_eV": 0.14, "spread_as_percent_of_the_mean_size": 8}}, "explaining_quantities": {"about": "These are for the first supercell, and the charges that came out stable, except those whose energy is only an estimate. Each functional relaxes from the last one's structure, and stops once it's predicted to gain under 8 meV more (16 in r²SCAN, after its first step), so distances may be a few hundredths of an Å off its own minimum, or still the last one's. One k-point can split bonds that should be equal, by as much as 6% for a soft centre in a narrow gap, and so a splitting of that size doesn't show a real distortion. A guest's move off its site may be false too. Orbitals are Kohn–Sham ones at the supercell's one k-point, which misses the band edges, and count from that functional's own valence-band top with no correction for the cell's charge, so they aren't transition levels. The nearest atoms needn't all be bonded.", "host_band_edges_on_r²SCAN+rVV10's_structure_with_the_mean_potentials_aligned": {"r²SCAN+rVV10": {"valence_band_top_eV": 0.0, "conduction_band_bottom_eV": 1.8}, "HSE06": {"valence_band_top_eV": -0.28, "conduction_band_bottom_eV": 2.09}}, "host_static_permittivity_in_r²SCAN_principal_values": [9.4, 9.4, 10.5], "r²SCAN+rVV10": {"moments_and_shares": "within VASP's atomic spheres", "nearest_atoms_of_the_replaced_atom_Å": {"Se": [2.37, 2.37, 2.37, 2.37]}, "by_charge": {"+1": {"nearest_atoms_Å": {"Se": [2.34, 2.34, 2.34, 2.34]}, "guest_off_its_site_Å": 0.03, "largest_move_of_a_host_atom_Å": 0.12, "the_cell's_moment_μB": 0, "highest_filled_orbital": {"eV": 0.08, "percent_on_the_guest": 29}, "lowest_empty_orbital": {"eV": 0.73, "percent_on_the_guest": 42}}, "0": {"nearest_atoms_Å": {"Se": [2.35, 2.35, 2.38, 2.39]}, "guest_off_its_site_Å": 0.15, "largest_move_of_a_host_atom_Å": 0.24, "the_cell's_moment_μB": 1, "moment_on_the_guest_μB": 0.4, "highest_filled_orbital": {"eV": 0.48, "percent_on_the_guest": 36}, "lowest_empty_orbital": {"eV": 1.02, "percent_on_the_guest": 45}}, "-1": {"nearest_atoms_Å": {"Se": [2.35, 2.35, 2.41, 2.41]}, "guest_off_its_site_Å": 0.42, "largest_move_of_a_host_atom_Å": 0.36, "the_cell's_moment_μB": 0, "highest_filled_orbital": {"eV": 0.8, "percent_on_the_guest": 42}, "lowest_empty_orbital": {"eV": 1.56, "percent_on_the_guest": 50}}, "-2": {"nearest_atoms_Å": {"Se": [2.37, 2.42, 2.44, 2.47, 2.53]}, "guest_off_its_site_Å": 0.61, "largest_move_of_a_host_atom_Å": 1.19, "the_cell's_moment_μB": 1, "moment_on_the_guest_μB": 0.3, "highest_filled_orbital": {"eV": 0.7, "percent_on_the_guest": 25}, "lowest_empty_orbital": {"eV": 1.06, "percent_on_the_guest": 36}}, "-3": {"nearest_atoms_Å": {"Se": [2.39, 2.44, 2.47, 2.48, 2.51]}, "guest_off_its_site_Å": 0.58, "largest_move_of_a_host_atom_Å": 1.23, "the_cell's_moment_μB": 0, "highest_filled_orbital": {"eV": 0.96, "percent_on_the_guest": 39}, "lowest_empty_orbital": {"eV": 1.77, "percent_on_the_guest": 46}}}}, "HSE06": {"moments_and_shares": "Hirshfeld's and Voronoi's, in our DFT code", "nearest_atoms_of_the_replaced_atom_Å": {"Se": [2.36, 2.36, 2.36, 2.36]}, "by_charge": {"+1": {"nearest_atoms_Å": {"Se": [2.31, 2.31, 2.31, 2.31]}, "guest_off_its_site_Å": 0.02, "largest_move_of_a_host_atom_Å": 0.12, "the_cell's_moment_μB": 0, "highest_filled_orbital": {"eV": 0.0, "percent_on_the_guest": 15}, "lowest_empty_orbital": {"eV": 1.22, "percent_on_the_guest": 31}}, "0": {"nearest_atoms_Å": {"Se": [2.33, 2.33, 2.36, 2.37]}, "guest_off_its_site_Å": 0.18, "largest_move_of_a_host_atom_Å": 0.25, "the_cell's_moment_μB": 1, "moment_on_the_guest_μB": 0.41, "highest_filled_orbital": {"eV": 0.41, "percent_on_the_guest": 23}, "lowest_empty_orbital": {"eV": 1.52, "percent_on_the_guest": 33}}, "-1": {"nearest_atoms_Å": {"Se": [2.34, 2.34, 2.41, 2.41]}, "guest_off_its_site_Å": 0.44, "largest_move_of_a_host_atom_Å": 0.39, "the_cell's_moment_μB": 0, "highest_filled_orbital": {"eV": 0.75, "percent_on_the_guest": 27}, "lowest_empty_orbital": {"eV": 2.24, "percent_on_the_guest": 38}}, "-3": {"nearest_atoms_Å": {"Se": [2.38, 2.42, 2.46, 2.46, 2.49]}, "guest_off_its_site_Å": 0.58, "largest_move_of_a_host_atom_Å": 1.24, "the_cell's_moment_μB": 0, "highest_filled_orbital": {"eV": 0.98, "percent_on_the_guest": 21}, "lowest_empty_orbital": {"eV": 2.46, "percent_on_the_guest": 32}}}}, "DD-RSH-CAM": {"moments_and_shares": "Hirshfeld's and Voronoi's, in our DFT code", "nearest_atoms_of_the_replaced_atom_Å": {"Se": [2.36, 2.36, 2.36, 2.36]}, "by_charge": {"+1": {"nearest_atoms_Å": {"Se": [2.32, 2.32, 2.32, 2.32]}, "guest_off_its_site_Å": 0.02, "largest_move_of_a_host_atom_Å": 0.1, "the_cell's_moment_μB": 0, "highest_filled_orbital": {"eV": -0.05, "percent_on_the_guest": 12}, "lowest_empty_orbital": {"eV": 1.58, "percent_on_the_guest": 31}}, "0": {"nearest_atoms_Å": {"Se": [2.32, 2.32, 2.35, 2.36]}, "guest_off_its_site_Å": 0.19, "largest_move_of_a_host_atom_Å": 0.24, "the_cell's_moment_μB": 1, "moment_on_the_guest_μB": 0.45, "highest_filled_orbital": {"eV": 0.33, "percent_on_the_guest": 19}, "lowest_empty_orbital": {"eV": 1.9, "percent_on_the_guest": 33}}, "-1": {"nearest_atoms_Å": {"Se": [2.34, 2.34, 2.41, 2.41]}, "guest_off_its_site_Å": 0.48, "largest_move_of_a_host_atom_Å": 0.42, "the_cell's_moment_μB": 0, "highest_filled_orbital": {"eV": 0.67, "percent_on_the_guest": 23}, "lowest_empty_orbital": {"eV": 2.66, "percent_on_the_guest": 37}}, "-3": {"nearest_atoms_Å": {"Se": [2.37, 2.42, 2.45, 2.45, 2.48]}, "guest_off_its_site_Å": 0.58, "largest_move_of_a_host_atom_Å": 1.25, "the_cell's_moment_μB": 0, "highest_filled_orbital": {"eV": 0.96, "percent_on_the_guest": 16}, "lowest_empty_orbital": {"eV": 2.89, "percent_on_the_guest": 31}}}}}, "structure": {"host": {"relaxed_in": "r²SCAN+rVV10", "relaxed_by": "our DFT code", "cell": {"a": 5.793, "c": 9.642}, "sites": [["Ge", "4a", 0, 0, 0], ["Se", "8d", 0.2477, 0.25, 0.125]], "starting_structure": "a calculated one from the Materials Project"}, "defect_in_r²SCAN+rVV10": {"supercell_vectors_Å": [[-11.586, 0.0, 0.0], [0.0, -11.586, 0.0], [-5.793, -5.793, 9.642]], "the_16_nearest_atoms_from_the_guest_by_charge_Å": {"+1": [["Se", -1.47, 1.45, -1.1], ["Se", 1.46, -1.4, -1.18], ["Se", -1.43, -1.45, 1.15], ["Se", 1.42, 1.46, 1.15], ["Ge", 0.0, -2.92, 2.44], ["Ge", -2.93, 0.05, -2.45], ["Ge", 2.93, 0.03, -2.45], ["Ge", 0.0, 2.95, 2.44], ["Se", 1.45, -1.42, 3.59], ["Se", -1.43, -1.37, -3.62], ["Se", -1.41, 1.46, 3.63], ["Se", 1.44, 1.46, -3.62], ["Se", 1.44, -4.31, 1.18], ["Se", -4.33, -1.41, -1.21], ["Se", -1.43, -4.32, -1.2], ["Se", 4.35, -1.4, 1.19]], "0": [["Se", 1.4, 1.42, 1.25], ["Se", -1.39, -1.42, 1.26], ["Se", -1.59, 1.53, -0.9], ["Se", 1.62, -1.51, -0.88], ["Ge", -2.94, 0.09, -2.25], ["Ge", 2.96, -0.08, -2.24], ["Ge", 0.02, 2.89, 2.54], ["Ge", 0.0, -2.9, 2.54], ["Se", -1.45, -1.37, -3.41], ["Se", 1.47, 1.38, -3.4], ["Se", 1.47, -1.45, 3.71], ["Se", -1.42, 1.43, 3.74], ["Se", -4.33, -1.42, -1.06], ["Se", 1.44, 4.35, -1.07], ["Se", -1.42, -4.36, -1.06], ["Se", 4.38, 1.42, -1.05]], "-1": [["Se", 1.32, 1.35, 1.4], ["Se", -1.32, -1.34, 1.4], ["Se", -1.72, 1.57, -0.64], ["Se", 1.75, -1.56, -0.59], ["Ge", -2.97, 0.14, -2.01], ["Ge", 2.99, -0.14, -1.98], ["Se", 1.52, 1.37, -3.14], ["Se", -1.49, -1.37, -3.17], ["Ge", -0.01, -2.84, 2.69], ["Ge", 0.02, 2.83, 2.7], ["Se", 1.49, -1.45, 3.9], ["Se", -1.46, 1.43, 3.93], ["Se", -4.35, -1.4, -0.82], ["Se", 1.46, 4.34, -0.83], ["Se", -1.42, -4.36, -0.83], ["Se", 4.39, 1.41, -0.82]], "-2": [["Se", 1.13, 1.42, 1.52], ["Se", 1.64, -1.77, -0.16], ["Se", 0.76, 0.83, -2.17], ["Se", -1.47, -1.24, 1.56], ["Se", -1.99, 1.5, -0.43], ["Ge", 2.74, -0.4, -1.71], ["Ge", -3.17, 0.1, -1.86], ["Se", -1.72, -1.4, -3.09], ["Ge", -0.26, 2.81, 2.84], ["Ge", -0.32, -2.81, 2.89], ["Se", 4.11, 1.3, -0.73], ["Se", 1.28, -1.42, 4.04], ["Se", -1.72, 1.37, 4.05], ["Se", 1.24, 4.4, -0.7], ["Se", -1.66, -4.32, -0.65], ["Se", 4.25, -1.38, 1.86]], "-3": [["Se", 1.22, 1.51, 1.41], ["Se", 1.71, -1.73, -0.16], ["Se", -1.38, -1.19, 1.66], ["Se", 0.77, 0.93, -2.17], ["Se", -1.94, 1.54, -0.4], ["Ge", 2.71, -0.32, -1.73], ["Ge", -3.06, 0.18, -1.89], ["Se", -1.57, -1.29, -3.1], ["Ge", -0.13, 2.84, 2.78], ["Ge", -0.2, -2.75, 2.92], ["Se", 4.17, 1.36, -0.78], ["Se", 1.42, -1.34, 4.02], ["Se", -1.65, 1.44, 3.99], ["Se", -1.52, -4.24, -0.64], ["Se", 1.39, 4.47, -0.72], ["Se", -4.54, -1.37, -0.82]]}}}, "notes": {"on all the methods": ["Charges from +3 to −5 were calculated, in a supercell of 48 atoms whose images lie 11.6 Å apart. There, at one mean-value k-point, away from Γ, VASP relaxed 130 defect structures with PBEsol, and then, with r²SCAN+rVV10, the best at each charge that the defect held. A relaxation stops, often at its first step in the second functional, once it is predicted to gain under 4 meV more in the first or 8 meV in the second (16 after its first step), and that gain is counted. One that runs out of steps may have up to 50 meV left. The size correction (after Kumagai and Oba) uses a static permittivity of 9.4 to 10.5 by axis. Of the structures in PBEsol, 80 began from random distortions, at charges of +2, +1, 0, −1, −2, −3, −4 and −5, and ten of these came to no usable end. Where PBEsol left other forms near the best there, the lowest few were relaxed in r²SCAN+rVV10 too. Last, ten in PBEsol began from the best structure of a nearby charge. That stage found no clearly lower state that is counted. Since the first supercell's size can decide between close structures, three more of them, at charges of −1 and −5, were relaxed in r²SCAN+rVV10 in a larger one too. No clearly lower state came of that.", "The search was cut short on the side of more negative charges, so one that isn't counted may be stable near the conduction band.", "Only the nearest neighbours are listed, so longer bonds may be left out.", "Every value leaves out spin–orbit coupling, which in r²SCAN+rVV10 narrows the host's gap by 0.06 eV (4%). It is strong in the 5d shell of Ir, so any level or spin that involves that shell is less sure.", "The host was relaxed with its symmetry kept. On a coarser k-mesh that both codes took, VASP's gap with the supercell's PAW files differs from our DFT code's in HSE06 by +0.000 eV (+0.0%), and in DD-RSH-CAM by −0.019 eV (−0.7%).", "DD-RSH-CAM's share of exact exchange comes from the electronic permittivity in r²SCAN, and wasn't made self-consistent. Fitted to the screening in the random-phase approximation on r²SCAN's bands, its inverse range is 1.19 Å⁻¹.", "The search can still miss a lower structure. In 91 settled defects of a random sample, twelve further random starting structures at each charge that they held lowered the least energy at some Fermi level by over 0.1 eV in 11, in r²SCAN's first supercell. The median of those falls was 0.4 eV (17% of the gap), and the largest 1.9 eV. Counting unstable charges too, 27 of 424 states fell by over 0.1 eV. This record's values include no such further random structures.", "To scale any error here, 0.1 eV is 4.2% of this crystal's gap in HSE06. The tests and other runs of ours that the methods' notes cite mostly used earlier builds of the programs."], "on r²SCAN+rVV10": ["Aligned by the mean electrostatic potential, HSE06's valence-band top lies 0.28 eV below r²SCAN+rVV10's, and its conduction-band bottom 0.29 eV above r²SCAN+rVV10's, whose gap is 1.80 eV with the supercell's settings. Unless it is said below, a deep level stays put while those edges move, so its depth changes by that edge's shift.", "With r²SCAN+rVV10, VASP also relaxed the states that are stable or nearly so in a larger supercell, of 96 atoms whose images lie 15.1 Å apart, and corrected them likewise. That changed their energies by −0.06 eV at +2, −0.03 eV at +1, −0.03 eV at 0, −0.32 eV at −1, +0.04 eV at −2, 0.00 eV at −2 with the hole trapped, +0.02 eV at −3, +0.02 eV at −4 and +0.42 eV at −5. The results include those changes, while the structures and the relaxation that follows a capture are the first cell's. Any other charge takes the change of the nearest one that was repeated without a trapped carrier. Counting from the valence-band top, the first cell alone gave (+1/0) at 0.72 eV; (0/−2) at 1.50 eV; (−2/−3) at 1.99 eV; (−3/−5) at 2.37 eV. A still larger cell might move (0/−1) and (−1/−2) by up to as much again, either way. For the charge −1 the larger cell seems to have fallen into a lower form. Relaxed again in r²SCAN+rVV10 from HSE06's structure, the first cell reaches a like one, 0.20 eV below its earlier state. So at that charge r²SCAN+rVV10's structure, orbitals and any capture are that form's, as are any single points on it, while its energy is still the larger cell's.", "At a charge of −1, it has 4 Se at 2.35 to 2.41 Å, where Ge had 4 Se at 2.37 Å, and lies 0.4 Å off the site. At a charge of −2, with one unpaired electron and 55% of the atoms' spin on one Ir and one Se, it has 5 Se at 2.37 to 2.53 Å, where Ge had 4 Se at 2.37 Å, and lies 0.6 Å off the site, and one Se atom has moved 1.2 Å towards the defect's site. At a charge of 0, with one unpaired electron and 52% of the atoms' spin on one Ir, it has 4 Se at 2.35 to 2.39 Å, where Ge had 4 Se at 2.37 Å. At a charge of +1, it has 4 Se at 2.34 Å, where Ge had 4 Se at 2.37 Å. At a charge of −3, it has 5 Se at 2.39 to 2.51 Å, where Ge had 4 Se at 2.37 Å, and lies 0.6 Å off the site, and one Se atom has moved 1.2 Å towards the defect's site.", "At a charge of −5 it or the atoms near it can rearrange, but the best such structure that was found misses being stable by 0.39 eV where it comes nearest: it has 5 Se at 2.40 to 2.51 Å, where Ge had 4 Se at 2.37 Å, and lies 0.6 Å off the site, and one Se atom has moved 1.2 Å towards the defect's site.", "At a charge of −1 the defect can capture a hole from the valence-band top, which frees 1.23 eV. The atoms then move, by 5.2 amu^½ Å in mass-weighted distance, and give 0.25 eV to phonons, so the emission peaks at 0.99 eV. Of that relaxation, 0.07 eV is the correction for the cell's size, mostly for the ions' polarisation beyond it. The motion and its forces are only those within the cell. By the forces that set off that motion, the phonons' mean energy is 18 meV, and so the Huang–Rhys factor is 13. That makes the band 0.16 eV wide at half its height in the cold, and 0.27 eV at 300 K. The two states' parabolas cross 1.00 eV up, which is the classical barrier to capture without light. Any error in HSE06's gap passes into these energies. Stiff modes rule the phonons' mean energy, so the Huang–Rhys factor is a lower bound. This isn't the light of a transition within Ir's own d or f shells, which wasn't calculated. In our tests of an earlier version of this method in GaN, emission peaks were 0.15 to 0.9 eV too low, or 4 to 26% of its gap.", "Where Ir has a partly filled d or f shell, its levels are less sure, since r²SCAN misplaces such a shell.", "These numbers aren't settled, and are only for information. With the Fermi level at the valence-band top, the formation energy came out at 2.24 eV at a charge of +3.", "The size correction reaches 2.3 eV in the first supercell, so the energy at a charge of −4 and −5 is less sure. The charge −2 is stable by only 0.07 eV, which is within this method's error, so it may not be stable at all.", "The chemical potentials rest on energies at 0 K in r²SCAN+rVV10, by our DFT code, of the elements, the host and any competing phases, each relaxed within its symmetry and searched for lower magnetic states in small cells. Those phases were picked from lists of known and predicted crystals by earlier calculations and learned potentials' estimates, so one may have been missed. Unmeasured cells that seem to be only the host with a little of the guest weren't counted.", "The potentials depend on a compound of which our lists have no measured structure. If it isn't really so stable, the defect would usually cost less."], "on HSE06": ["Our DFT code then relaxed the perfect cell and 13 of the defect's structures in HSE06, on the same lattice but without dispersion forces. The perfect cell's atoms moved by up to 0.02 Å, which gained 0.05 eV, and the defect's structures were given the same moves beforehand. The valence-band top and the gap of 2.44 eV are HSE06's by our DFT code for the crystal's own cell, whose atoms were relaxed likewise, but on a k-mesh and with its symmetry kept. That widened the gap by 0.07 eV.", "At each structure's end our DFT code searched for a lower electronic state, with the net spin free. The atoms were held in that search, so it can miss a state that is lower only once they have moved. For the states that count it found none more than 0.03 eV lower.", "With r²SCAN+rVV10, VASP also relaxed the states that are stable or nearly so in a larger supercell, of 96 atoms whose images lie 15.1 Å apart, and corrected them likewise. That changed their energies by −0.06 eV at +2, −0.03 eV at +1, −0.03 eV at 0, −0.32 eV at −1, +0.04 eV at −2, +0.02 eV at −3, +0.02 eV at −4 and +0.42 eV at −5. HSE06 wasn't run in that cell, and its energies at those charges are given the same changes. A still larger cell might move a level by up to as much again, either way. Any other charge takes the change of the nearest one that was repeated without a trapped carrier. Where its own hole is spread and not trapped, that state takes the change of the one without it. An exception is a charge of −1, where HSE06's energy is changed by −0.12 eV instead. There the larger cell seems to have fallen into a lower form that HSE06's cell already has, and whose gain would otherwise count twice. Relaxed in r²SCAN+rVV10 from HSE06's structure, and corrected likewise, the first cell too ends below its earlier energy, by at least the part that is left out.", "As the Fermi level rises through the gap, the defect's charge goes from +1 to 0, then −1, then −3. (+1/0) lies 0.61 eV above the valence-band top and 1.83 eV below the conduction-band bottom. (0/−1) lies 1.18 eV above the valence-band top and 1.26 eV below the conduction-band bottom. (−1/−3) lies 1.97 eV above the valence-band top and 0.47 eV below the conduction-band bottom. It takes more than one electron at once, but there the charge −2 lies 0.03 eV higher, so near that a negative U isn't shown.", "Counting from the valence-band top, the study from r²SCAN+rVV10's energies, in HSE06's gap of 2.38 eV on r²SCAN's structure, has (+1/0) at 0.72 eV; (0/−1) at 1.23 eV; (−1/−2) at 1.83 eV; (−2/−3) at 1.98 eV.", "At a charge of −1, it has 4 Se at 2.34 to 2.41 Å, where Ge had 4 Se at 2.36 Å, and lies 0.4 Å off the site. At a charge of 0, with one unpaired electron and 58% of the atoms' spin on one Ir and one Se, it has 4 Se at 2.33 to 2.37 Å, where Ge had 4 Se at 2.36 Å. At a charge of +1, it has 4 Se at 2.31 Å, where Ge had 4 Se at 2.36 Å. At a charge of −3, it has 5 Se at 2.38 to 2.49 Å, where Ge had 4 Se at 2.36 Å, and lies 0.6 Å off the site, and one Se atom has moved 1.2 Å towards the defect's site.", "At a charge of −5 it can rearrange, but the best such structure that was found misses being stable by 0.39 eV where it comes nearest: it has 5 Se at 2.38 to 2.49 Å, where Ge had 4 Se at 2.36 Å, and lies 0.6 Å off the site, and one Se atom has moved 1.3 Å towards the defect's site.", "The defect's own relaxation in HSE06 gained 0.04 eV at +3, 0.02 eV at +2, 0.02 eV at +1, 0.02 eV at 0, 0.46 eV at −1, 0.02 eV at −2, 0.03 eV at −3, 0.03 eV at −4 and 0.03 eV at −5.", "At a charge of 0 the defect can capture an electron from the conduction-band bottom, which frees 1.26 eV. The atoms then move, by 5.4 amu^½ Å in mass-weighted distance, and give 0.30 eV to phonons, so the emission peaks at 0.96 eV. Of that relaxation, 0.06 eV is the correction for the cell's size, mostly for the ions' polarisation beyond it. The motion and its forces are only those within the cell. By the forces that set off that motion, the phonons' mean energy is 20 meV, and so the Huang–Rhys factor is 15. That makes the band 0.18 eV wide at half its height in the cold, and 0.30 eV at 300 K. The two states' parabolas cross 0.78 eV up, which is the classical barrier to capture without light. Any error in HSE06's gap passes into these energies. Stiff modes rule the phonons' mean energy, so the Huang–Rhys factor is a lower bound. This isn't the light of a transition within Ir's own d or f shells, which wasn't calculated. This hybrid's light, as it's calculated here, wasn't checked against measurement.", "Where Ir has a partly filled d or f shell, its levels are less sure, since its starting structures and spins come from semilocal functionals, and a hybrid too can misplace such a shell.", "HSE06 often makes so wide a gap too narrow, by a few tenths of an eV or, in the widest, by over 2 eV, so levels may lie further from one edge or both than is given, and one just inside the true gap may be missed."], "on DD-RSH-CAM": ["Our DFT code then relaxed the perfect cell and 13 of the defect's structures in DD-RSH-CAM, on the same lattice but without dispersion forces. The perfect cell's atoms moved by up to 0.02 Å, which gained 0.07 eV, and the defect's structures were given the same moves beforehand. The valence-band top and the gap of 2.85 eV are DD-RSH-CAM's by our DFT code for the crystal's own cell, whose atoms were relaxed likewise, but on a k-mesh and with its symmetry kept. That widened the gap by 0.09 eV. DD-RSH-CAM's share of exact exchange falls from 100% at short range to 14% at long range, which is the inverse of the crystal's electronic permittivity, and is half way between at 0.4 Å.", "At each structure's end our DFT code searched for a lower electronic state, with the net spin free. The atoms were held in that search, so it can miss a state that is lower only once they have moved. At a charge of +3 it found a state 0.06 eV lower, with a net moment of 2.0 μB, which isn't counted, since a carrier is in a band or a wide orbital there, which gains too much by exchange with itself in so small a cell.", "With r²SCAN+rVV10, VASP also relaxed the states that are stable or nearly so in a larger supercell, of 96 atoms whose images lie 15.1 Å apart, and corrected them likewise. That changed their energies by −0.06 eV at +2, −0.03 eV at +1, −0.03 eV at 0, −0.32 eV at −1, +0.04 eV at −2, +0.02 eV at −3, +0.02 eV at −4 and +0.42 eV at −5. DD-RSH-CAM wasn't run in that cell, and its energies at those charges are given the same changes. A still larger cell might move a level by up to as much again, either way. Any other charge takes the change of the nearest one that was repeated without a trapped carrier. Where its own hole is spread and not trapped, that state takes the change of the one without it. An exception is a charge of −1, where DD-RSH-CAM's energy is changed by −0.13 eV instead. There the larger cell seems to have fallen into a lower form that DD-RSH-CAM's cell already has, and whose gain would otherwise count twice. Relaxed in r²SCAN+rVV10 from DD-RSH-CAM's structure, and corrected likewise, the first cell too ends below its earlier energy, by at least the part that is left out.", "As the Fermi level rises through the gap, the defect's charge goes from +1 to 0, then −1, then −3. (+1/0) lies 0.74 eV above the valence-band top and 2.11 eV below the conduction-band bottom. (0/−1) lies 1.32 eV above the valence-band top and 1.53 eV below the conduction-band bottom. (−1/−3) lies 2.24 eV above the valence-band top and 0.61 eV below the conduction-band bottom. It takes more than one electron at once (negative U), and there the charge −2 lies 0.16 eV higher.", "Counting from the valence-band top, the study from r²SCAN+rVV10's energies, in HSE06's gap of 2.4 eV, has (+1/0) at 0.72 eV; (0/−1) at 1.23 eV; (−1/−2) at 1.83 eV; (−2/−3) at 1.98 eV. That puts (+1/0) 1.66 eV, (0/−1) 1.14 eV, (−1/−2) 0.54 eV and (−2/−3) 0.40 eV below HSE06's conduction-band bottom.", "At a charge of −1, it has 4 Se at 2.34 to 2.41 Å, where Ge had 4 Se at 2.36 Å, and lies 0.5 Å off the site. At a charge of 0, with one unpaired electron and 44% of the atoms' spin on one Ir, it has 4 Se at 2.32 to 2.36 Å, where Ge had 4 Se at 2.36 Å. At a charge of +1, it has 4 Se at 2.32 Å, where Ge had 4 Se at 2.36 Å. At a charge of −3, it has 5 Se at 2.37 to 2.48 Å, where Ge had 4 Se at 2.36 Å, and lies 0.6 Å off the site, and one Se atom has moved 1.2 Å towards the defect's site.", "At a charge of −5 it can rearrange, but the best such structure that was found misses being stable by 0.10 eV where it comes nearest: it has 5 Se at 2.38 to 2.49 Å, where Ge had 4 Se at 2.36 Å, and lies 0.6 Å off the site, and one Se atom has moved 1.3 Å towards the defect's site.", "The defect's own relaxation in DD-RSH-CAM gained 0.04 eV at +3, 0.03 eV at +2, 0.02 eV at +1, 0.02 eV at 0, 0.63 eV at −1, 0.05 eV at −2, 0.03 eV at −3, 0.05 eV at −4 and 0.04 eV at −5.", "At a charge of 0 the defect can capture an electron from the conduction-band bottom, which frees 1.53 eV. The atoms then move, by 6.3 amu^½ Å in mass-weighted distance, and give 0.33 eV to phonons, so the emission peaks at 1.20 eV. Of that relaxation, 0.07 eV is the correction for the cell's size, mostly for the ions' polarisation beyond it. The motion and its forces are only those within the cell. By the forces that set off that motion, the phonons' mean energy is 20 meV, and so the Huang–Rhys factor is 16. That makes the band 0.19 eV wide at half its height in the cold, and 0.31 eV at 300 K. The two states' parabolas cross 1.1 eV up, which is the classical barrier to capture without light. Any error in DD-RSH-CAM's gap passes into these energies. Stiff modes rule the phonons' mean energy, so the Huang–Rhys factor is a lower bound. This isn't the light of a transition within Ir's own d or f shells, which wasn't calculated. This hybrid's light, as it's calculated here, wasn't checked against measurement.", "Where Ir has a partly filled d or f shell, its levels are less sure, since its starting structures and spins come from semilocal functionals, and a hybrid too can misplace such a shell."]}, "run_times": ["HSE06 single point, with a search for lower states, in our DFT code, 2 runs (48 atoms): 215 to 556 s each on 8 vCPUs (AMD EPYC, Intel Xeon).", "HSE06 relaxation, with a search for lower states, in our DFT code, 15 runs (48 atoms): 350 to 4,527 s each on 8 vCPUs (AMD EPYC, Intel Xeon).", "HSE06 band edges of the host in our DFT code, 2 runs (6 atoms): 14 to 20 s each on 16 vCPUs (AMD EPYC).", "HSE06 relaxation of the host's own cell in our DFT code (6 atoms): 11 s on 8 vCPUs (AMD EPYC).", "DD-RSH-CAM single point, with a search for lower states, in our DFT code, 2 runs (48 atoms): 403 to 516 s each on 8 vCPUs (AMD EPYC, Intel Xeon).", "DD-RSH-CAM relaxation, with a search for lower states, in our DFT code, 15 runs (48 atoms): 378 to 8,165 s each on 8 vCPUs (AMD EPYC, Intel Xeon).", "DD-RSH-CAM band edges of the host in our DFT code, 2 runs (6 atoms): 26 to 28 s each on 16 vCPUs (AMD EPYC).", "DD-RSH-CAM relaxation of the host's own cell in our DFT code (6 atoms): 17 s on 8 vCPUs (AMD EPYC).", "HSE06 single point of a reference in our DFT code, 2 runs (1 to 2 atoms): 16 to 20 s each on 8 vCPUs (AMD EPYC).", "r²SCAN+rVV10 single point, with a search for lower states, in our DFT code, 6 runs (48 atoms): 99 to 337 s each on 8 vCPUs (AMD EPYC, Intel Xeon).", "r²SCAN+rVV10 single point of a reference in our DFT code, 2 runs (1 to 2 atoms): 3 to 10 s each on 8 vCPUs (AMD EPYC, Intel Xeon).", "G₀W₀ of the host in our DFT code (6 atoms): 13 s on 16 vCPUs (AMD EPYC).", "G₀W₀ of a doped supercell in our DFT code, 3 runs (48 atoms): 65 to 68 s each on 16 vCPUs (AMD EPYC)."]}